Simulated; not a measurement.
{"formula": "LaRhGe2", "space_group": "Cmcm", "property": "Bader charges", "method": {"name": "r²SCAN, with Bader's analysis of the density", "program": "our DFT code", "known_error": "In our tests on over 100 crystals, our DFT code's and VASP's mean charges of an element differed by 0.01 e in the median, and by about 0.3 e at most, in perchlorates, where our DFT code's match a calculation with all the electrons."}, "notes": ["Sites are numbered by element in the order of the structure's list, and are given only where an element's atoms differ by 0.05 e or more.", "A Bader charge is not an oxidation state: in a salt it's usually smaller, and in an alloy it also counts how the atoms share the space.", "Our own script averages the atoms' charges, and gives any maximum of the density on a bond between two like atoms of a non-metal or metalloid to those atoms.", "Electrons between the atoms, as in an electride, count as an atom's unless the density has a maximum there."], "caution": "The crystal's structure or ground state is in some doubt; see the notes after the results.", "structure": {"cell": {"a": 4.396, "b": 17.308, "c": 4.348}, "sites": [["La", "4c", 0, 0.1085, 0.25], ["Rh", "4c", 0, 0.3193, 0.25], ["Ge", "4c", 0, 0.4588, 0.25], ["Ge", "4c", 0, 0.7501, 0.25]], "relaxed_in": "r²SCAN", "starting_structure": "a calculated one from the Materials Project"}, "values": {"mean_charges_e": {"La": 1.56, "Rh": -0.92, "Ge": -0.32}, "charges_of_unlike_sites_e": {"Ge1": -0.65, "Ge2": 0.01}, "mean_basin_volumes_Å3": {"La": 22.1, "Rh": 20.1, "Ge": 20.2}}, "ground_state": {"method": "r²SCAN", "program": "our DFT code", "energy_above_hull_meV_per_atom": 0, "magnetic_order": "none"}, "notes_on_the_results": {"notes": ["The remaining notes are on the crystal's structure and ground state.", "Learned potentials relaxed some other structures of this formula and put them higher, and DFT didn't calculate them, so one may still be lower."]}, "run_times": {"this_property": ["Our DFT code, r²SCAN single point with Bader charges (8 atoms, 512 k-points): 14 s on 4 vCPUs (AMD EPYC)."]}}